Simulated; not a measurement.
{"formula": "La2RhPd3Sn4", "space_group": "P-4m2", "property": "relaxed structure and formation energy", "method": {"name": "r²SCAN", "program": "dft", "known_error": "On alloys and other crystals with few anions or none in our tests, it missed measured formation enthalpies by 0.05 eV per atom and volumes by 1.5% on average. Its competing phases and elements may have used any of our builds. Put on one zero, their energies agreed within 0.13 meV per atom in nine of ten, but about one magnetic run in fifty ended in another state."}, "notes": ["A learned potential took the relaxation's first steps, and DFT finished it. No distortion of lower symmetry was looked for, except any that an order of spins or orbitals brings, so the crystal may be unstable against one.", "The values with spin–orbit coupling rest on a further run, with no atom moved. All the others leave it out.", "The hull is built from a list of measured and predicted phases of these elements, in the same method. Most of those were relaxed by a learned potential and then loosely by DFT, which in a few left the potential's cell as it was.", "In our tests the cohesive energies of 22 transition metals missed by 0.4 eV per atom on average, and a compound carries its elements' errors in proportion.", "The states at the Fermi level are averaged over about 0.1 eV.", "A label such as Pd1 counts that element's sites, in the structure's order.", "The formation energy is relative to double hcp La, fcc Rh, fcc Pd (ferromagnetic in r²SCAN, unlike the real metal; the moments lower that metal by about 10 meV per Pd atom) and grey Sn.", "Our list of phases has no other structure of this formula, so none was compared.", "r²SCAN puts grey tin, the reference for Sn, about 0.1 eV per atom too far below white tin, the metal (against the real difference in Mehl et al., arXiv:2010.07168). So a metal's formation energy can be about 0.1 eV too high for each Sn atom, as our fit to measured intermetallics also finds, with a wide scatter. That changes its energy above the hull only where elemental Sn is a competing phase."], "values": {"formation_energy_eV_per_atom": -0.836, "energy_above_hull_meV_per_atom": 17, "cohesive_energy_eV_per_atom": 4.7, "band_gap_eV": 0.0, "states_at_fermi_level_per_eV_per_atom": 0.6, "unenhanced_sommerfeld_coefficient_mJ_per_K2_per_mol_of_atoms": 1.4, "density_g_per_cm3": 8.66, "volume_Å3_per_atom": 22.53, "magnetic_order": "none", "formation_energy_with_spin_orbit_eV_per_atom": -0.834, "band_gap_with_spin_orbit_eV": 0.0, "states_at_fermi_level_with_spin_orbit_per_eV_per_atom": 0.59, "dimensions_of_bonding": 3, "is_polar": false, "nearest_neighbours_Å": {"Pd–Sn": 2.62, "Rh–Sn": 2.65, "La–Rh": 3.49}, "neighbours": {"La": "2 Rh at 3.49 Å, 6 Pd (2 at 3.49 and 4 at 3.50 Å) and 8 Sn (4 at 3.49 and 4 at 3.57 Å) [1 more Sn at 3.95 Å]", "Rh": "4 Sn at 2.65 Å, 4 Pd at 3.24 Å and 4 La at 3.49 Å", "Pd1": "4 Sn at 2.65 Å, 4 Rh at 3.24 Å and 4 La at 3.49 Å", "Pd2": "5 Sn (1 at 2.62 and 4 at 2.69 Å) and 4 La at 3.50 Å", "Sn1 and Sn2": "4 Pd at 2.69 Å, 4 Sn at 3.24 Å and 4 La at 3.57 Å [distorted cuboctahedron]", "Sn3": "3 Pd (1 at 2.62 and 2 at 2.65 Å), 2 Rh at 2.65 Å and 4 La at 3.49 Å [1 more La at 3.95 Å]"}, "lowest_mixture_of_other_formulas": [{"formula": "LaPd2Sn2", "space_group": "P4/nmm", "share_of_atoms": 0.5, "formation_energy_eV_per_atom": -0.861, "structure_is_by_analogy": true}, {"formula": "LaRhPdSn2", "space_group": "P2_1/m", "share_of_atoms": 0.5, "formation_energy_eV_per_atom": -0.846, "structure_is_from": "OQMD"}], "energy_above_that_mixture_meV_per_atom": 17}, "structure": {"cell": {"a": 4.583, "c": 10.73}, "sites": [["La", "2g", 0, 0.5, 0.2448], ["Rh", "1a", 0, 0, 0], ["Pd", "1b", 0.5, 0.5, 0], ["Pd", "2g", 0, 0.5, 0.6319], ["Sn", "1c", 0.5, 0.5, 0.5], ["Sn", "1d", 0, 0, 0.5], ["Sn", "2g", 0, 0.5, 0.8764]], "relaxed_in": "r²SCAN", "before_relaxation": {"source": "a calculated one from the Alexandria database", "space_group": "P-4m2", "cell": {"a": 4.594, "c": 10.838}, "sites": [["La", "2g", 0, 0.5, 0.2434], ["Rh", "1a", 0, 0, 0], ["Pd", "1b", 0.5, 0.5, 0], ["Pd", "2g", 0, 0.5, 0.6333], ["Sn", "1c", 0.5, 0.5, 0.5], ["Sn", "1d", 0, 0, 0.5], ["Sn", "2g", 0, 0.5, 0.8753]]}}, "notes_on_the_results": {"notes": ["No lower state came from starting with parallel or opposed spins. The first, coarse run had moments, which died in the relaxation."]}, "run_times": {"relaxation_and_ground_state": ["The learned potential PET-MAD, first guess at the structure, which DFT may not use (10 atoms): 17 s on 4 vCPUs (Intel Xeon).", "r²SCAN single point, 8 runs: from 16 s (10 atoms, 144 k-points, light settings) to 75 s (20 atoms, 72 k-points, spin-polarised, light settings) on 4 vCPUs (AMD EPYC), summing to 5.0 min.", "r²SCAN single point (20 atoms, 72 k-points, spin-polarised, light settings): 29 s on 16 vCPUs (AMD EPYC).", "r²SCAN relaxation, 2 runs (10 atoms, 192 k-points, spin-polarised, 6 steps): 31 to 35 s each on 16 vCPUs (AMD EPYC).", "r²SCAN single point with band energies (10 atoms, 196 k-points, bands at 121 k-points): 17 s on 16 vCPUs (AMD EPYC).", "r²SCAN single point with density of states (10 atoms, 147 k-points, 1,176-point k-mesh for the density of states): 15 s on 16 vCPUs (AMD EPYC).", "r²SCAN+SOC single point with density of states (10 atoms, 147 k-points, 1,176-point k-mesh for the density of states): 37 s on 16 vCPUs (AMD EPYC).", "Together these used 65 vCPU-minutes."]}}